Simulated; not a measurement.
{"formula": "TiRhCu", "space_group": "C2/c", "property": "Bader charges", "method": {"name": "r²SCAN, with Bader's analysis of the density", "program": "our DFT code", "known_error": "In our tests on over 100 crystals, our DFT code's and VASP's mean charges of an element differed by 0.01 e in the median, and by about 0.3 e at most, in perchlorates, where our DFT code's match a calculation with all the electrons."}, "notes": ["A Bader charge is not an oxidation state: in a salt it's usually smaller, and in an alloy it also counts how the atoms share the space.", "Our own script averages the atoms' charges, and gives any maximum of the density on a bond between two like atoms of a non-metal or metalloid to those atoms.", "Electrons between the atoms, as in an electride, count as an atom's unless the density has a maximum there."], "values": {"mean_charges_e": {"Ti": 1.46, "Rh": -1.12, "Cu": -0.34}, "mean_basin_volumes_Å3": {"Ti": 9.5, "Rh": 18.6, "Cu": 13.4}}, "structure": {"cell": {"a": 4.725, "b": 7.876, "c": 4.786, "beta": 111.24}, "sites": [["Ti", "4e", 0, 0.117, 0.25], ["Rh", "4e", 0, 0.7855, 0.25], ["Cu", "4e", 0, 0.4489, 0.25]], "relaxed_in": "r²SCAN", "starting_structure": "a calculated one from the Alexandria database"}, "ground_state": {"method": "r²SCAN", "program": "our DFT code", "energy_above_hull_meV_per_atom": 44, "magnetic_order": "none"}, "run_times": {"this_property": ["Our DFT code, r²SCAN single point with Bader charges (6 atoms, 1,210 k-points): 35 s on 4 vCPUs (AMD EPYC)."]}}